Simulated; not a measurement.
{"formula": "Rb3Ce2BiSe6", "space_group": "C2/m", "property": "magnetic ground state among collinear orders", "method": {"name": "r²SCAN+rVV10", "program": "dft", "known_error": "On compounds of Ce, Yb and the actinides in our tests, it told rightly whether a magnet has a net moment or is an antiferromagnet in 29 of 41, and gave moments to 30 of 43 that have no magnetic order. Its competing phases and elements may have used any of our builds. Put on one zero, their energies agreed within 0.13 meV per atom in nine of ten, but about one magnetic run in fifty ended in another state."}, "notes": ["The moments are spins alone, and a site's is that within a sphere whose radius is about 0.4 of its atom's shortest bond.", "The values with spin–orbit coupling rest on a further run, with no atom moved and the spins started along c. All the others leave it out. A small change in Ce's spin doesn't show that the coupling matters little.", "r²SCAN leaves the 4f electron of trivalent Ce at the Fermi level, which can make an insulator a metal. A partly filled 4f shell has several states in r²SCAN, and a calculation can end in one that is up to 0.1 eV per atom above the lowest.", "With spin–orbit coupling a gap in r²SCAN+rVV10 is usually too narrow, so it needn't be nearer the real one than the gap without.", "The moment on Ce is the spin alone, without the orbital moment, which opposes the spin and is usually larger."], "caution": "Some of these results are doubtful; see the notes after them.", "structure": {"cell": {"a": 7.554, "b": 13.077, "c": 8.283, "beta": 107.67}, "sites": [["Rb", "2a", 0, 0, 0], ["Rb", "4g", 0, 0.3339, 0], ["Ce", "4h", 0, 0.1667, 0.5], ["Bi", "2d", 0, 0.5, 0.5], ["Se", "4i", 0.2364, 0, 0.7037], ["Se", "8j", 0.2335, 0.3343, 0.7039]], "relaxed_in": "r²SCAN+rVV10", "starting_structure": "a calculated one from the Alexandria database"}, "values": {"magnetic_order": "antiferromagnetic", "kind_of_order_is_decided_in_this_method": true, "net_moment_μB_per_formula_unit": 0.0, "site_moments_μB": {"Ce": [1.02, -1.02]}, "with_spin_orbit": {"sizes_of_spin_moments_μB": {"Ce": 1.01}}, "without_it_on_the_same_k_points": {"sizes_of_spin_moments_μB": {"Ce": 1.02}}, "list_of_orders": [{"order": "the ground state's order (spins opposed in all of the Ce–Ce pairs at 4.33 Å, all at 4.37 Å and none at 8.28 Å)", "energy_meV_per_magnetic_atom": -67}, {"order": "spins opposed in none of the Ce–Ce pairs at 4.33 Å, all at 4.37 Å and none at 8.28 Å", "energy_meV_per_magnetic_atom": -67}, {"order": "spins opposed in all of the Ce–Ce pairs at 4.33 Å, none at 4.37 Å and none at 8.28 Å", "energy_meV_per_magnetic_atom": -66}, {"order": "spins opposed in all of the Ce–Ce pairs at 4.33 Å, half at 4.37 Å and all at 8.28 Å", "energy_meV_per_magnetic_atom": -66}, {"order": "parallel spins", "energy_meV_per_magnetic_atom": 0}]}, "ground_state": {"method": "r²SCAN+rVV10", "program": "dft", "energy_above_hull_meV_per_atom": 0}, "notes_on_the_results": {"notes": ["By their coarse meshes of k-points, the list's energies can be several meV off.", "Spins are opposed in all of the Ce–Ce pairs at 4.36 Å. The spins form alternating (010) layers, 2.2 to 4.4 Å apart.", "This is the lowest state found from 13 collinear starts. The list's distances and energies, per Ce, are from rougher runs with fewer k-points, on the structure relaxed from parallel spins. With the two compared states relaxed and with the full k-points, this state lies 0.6 meV per Ce below parallel spins. The list leaves out further states, from −66 up.", "The list's differences are far larger than the final runs', so its states probably have other fillings of the orbitals, and those differences aren't couplings of the spins.", "Beside the open 4f shell of trivalent Ce, the gap in r²SCAN+rVV10 usually opens at the 4f levels, and one of this size was typically a third of HSE06's in our tests."]}}